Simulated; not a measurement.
{"formula": "CsCe2Cl6", "space_group": "P-31m", "property": "band gap and magnetic moments under pressure", "method": {"name": "r²SCAN+U (U = 1 eV on Ce), from cells of slightly less and more volume with the shape and atoms relaxed, at 0 K", "program": "dft", "known_error": "In our tests of r²SCAN on nine mostly stiff crystals without moments, the gap's dE/d ln V was on average 1.0 eV from the measured one and its dE/dP 7 meV per GPa, though a soft crystal's error per GPa can be many times that, and those tests say nothing of a magnet's slopes."}, "notes": ["The remaining notes are on the crystal's structure and ground state.", "In our tests on UO₂, CeO₂ and CeF₃, the gap in r²SCAN+U was about 1 to 3 eV too narrow (against the measured gaps in Chen and Kaltsoyannis, J. Phys. Chem. C 126, 11426, 2022; Lukens et al., Chemical Science, 2023; and Itoh et al., Journal of Luminescence, 2009).", "r²SCAN+U can choose the wrong magnetic order, or give one to a crystal that really has none."], "caution": "Some of these results are doubtful; see the notes after them.", "values": {"gap_slope_with_pressure_meV_per_GPa": 9.3, "gap_slope_with_log_volume_eV": -0.08, "least_direct_gap_slope_with_log_volume_eV": -0.3, "log_moment_slope_with_log_volume": 0.0, "hydrostatic_bulk_modulus_GPa": 8.2}, "structure": {"cell": {"a": 7.549, "c": 7.362}, "sites": [["Cs", "1a", 0, 0, 0], ["Ce", "2d", "1/3", "2/3", 0.5], ["Cl", "6k", 0.3745, 0, 0.2846]], "relaxed_in": "r²SCAN+U (U = 1 eV on Ce)", "starting_structure": "a calculated one from the Alexandria database"}, "ground_state": {"method": "r²SCAN+U", "program": "dft", "energy_above_hull_meV_per_atom": 47, "band_gap_eV": 0.14, "magnetic_order": "ferromagnetic", "kind_of_order_is_decided_in_this_method": false}, "notes_on_the_results": {"notes": ["With 1% less and more volume (steps of 0.01 in ln V), and the shape and atoms relaxed, in the same magnetic order, the pressure changes by +0.08 and −0.08 GPa, which is a bulk modulus of 8.2 GPa. Each 1% of volume changes a by 0.02% and c by 0.95%.", "The r²SCAN+U gap changes by +1 meV when squeezed and by −1 meV when stretched, so dE/d ln V is −0.08 eV and dE/dP is 9.3 meV per GPa.", "The least direct gap changes by +3 meV when squeezed and by −3 meV when stretched, so its dE/d ln V is −0.30 eV and its dE/dP is 36.1 meV per GPa.", "The integral of the spin density's size, which is 0.35 μB per atom, changes by 0.00% when squeezed and by 0.00% when stretched, so d ln m/d ln V is 0.00. The net moment doesn't change.", "A slope of under 1 eV in the volume is within the method's error, so even its sign is unsure.", "The remaining notes are on the crystal's structure and ground state.", "The crystal lies 47 meV per atom above another structure of this formula, one built by analogy with a form of KCe₂Cl₆, in space group C2/c.", "The lowest calculated mixture of competing phases rests on the fitted energy of Ce, with which that metal's compounds are usually off by 0.1 eV for each of its atoms, and seldom by over 0.3. Alloys and other metal-rich compounds of Ce are left out in r²SCAN+U, and one of them might lower the mixture.", "The magnetic order is undecided, since an order that lay near or below parallel spins in rougher runs has no final run on this structure.", "A distortion to a lower symmetry strains the crystal by up to 0.4% and shifts atoms by up to 0.05 Å, which is averaged out in the structure that is given."]}, "run_times": {"this_property": ["r²SCAN+U relaxation in a fixed cell, 9 runs (36 atoms, 36 k-points, spin-polarised): from 21 min (1 step) to 97 min (6 steps) on 16 vCPUs (Intel Xeon), summing to 6.7 h.", "r²SCAN+U single point, 3 runs (9 atoms, 120 k-points, spin-polarised): 29 to 69 s each on 16 vCPUs, summing to 2.7 min.", "r²SCAN+U single point with band energies, 3 runs (9 atoms, 120 k-points, spin-polarised): from 76 s to 2.1 min (both of those: bands at 204 k-points) on 16 vCPUs (Intel Xeon), summing to 4.7 min.", "Together these used 109 vCPU-hours."]}}